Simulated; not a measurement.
{"formula": "SrS4O13", "space_group": "C2/c", "property": "lattice thermal conductivity", "of": {"temperature_K": 300}, "method": {"name": "the phonons' Boltzmann equation with three-phonon, four-phonon and isotope scattering, and wave-like tunnelling between branches, on forces from r²SCAN", "program": "The DFT code, phono3py 4.13 and FourPhonon 1.3, with our own scripts for the force constants", "known_error": "In our tests near 300 K, some in PBEsol, crystals that were too anharmonic for this method or had imaginary modes came out at 0.3 to 4 times the measured value."}, "notes": ["The crystal is taken as perfectly ordered, and any mixing of its elements on one kind of site, as in a solid solution, would usually lower the conductivity, and greatly if their masses differ widely.", "An element's sites are numbered in the order in which the structure lists them.", "Wavevectors q are in the reciprocal axes of the conventional cell.", "The remaining notes are on the crystal's structure and ground state.", "The gap in r²SCAN is typically 20 to 30% too narrow, by our tests."], "caution": "Some of these results are doubtful; see the notes after them.", "structure": {"cell": {"a": 9.079, "b": 11.556, "c": 9.392, "beta": 98.34}, "sites": [["Sr", "4e", 0, 0.1926, 0.25], ["S", "8f", 0.1006, 0.3307, 0.8845], ["S", "8f", 0.2389, 0.0534, 0.5778], ["O", "4e", 0, 0.6045, 0.25], ["O", "8f", 0.006, 0.2611, 0.9577], ["O", "8f", 0.1254, 0.0072, 0.1388], ["O", "8f", 0.1456, 0.4373, 0.9756], ["O", "8f", 0.1537, 0.3837, 0.3256], ["O", "8f", 0.1987, 0.1017, 0.4371], ["O", "8f", 0.2223, 0.2775, 0.8298]], "relaxed_in": "r²SCAN", "starting_structure": "a guess, made by putting other elements into another crystal's structure, and relaxing or resizing it with learned potentials"}, "values": {"conductivity_W_per_m_K": null}, "ground_state": {"method": "r²SCAN", "program": "dft", "energy_above_hull_meV_per_atom": 0, "magnetic_order": "none"}, "notes_on_the_results": {"notes": ["The conductivity isn't settled, since the calculation gives its phonons a mean width of 8.3% of their frequencies, which is too wide for the method, whose limit is 8%. That width may be the method's error, since the crystal has stiff bonds, with phonons up to 1445 cm⁻¹, and where such bonds swing, as in a molecular ion, this method can overstate four-phonon scattering. Without four-phonon scattering, whose calculated rates are unsure once they are so high, the mean width would be 3.4%. The fitted force constants give no imaginary phonon.", "The solution itself came to 0.72 W/(m K), as a mean over directions. That and the figures below may be far off, and count as no values. In our tests, crystals that were too anharmonic mostly came out at 0.4 to 0.9 times their measured conductivities, but CuI at 4 times. The force constants were fitted to the forces in 70 randomly displaced supercells, with Born charges found by perturbation theory with r²SCAN.", "By direction, the solution came to 0.85 W/(m K) along a, 0.65 along b and 0.61 along c, and its principal values are 0.57, 0.65 and 0.93. The lowest lies 19° from c.", "The heat capacity is 1.96 MJ/(m³ K). In displacements as large as classical thermal motion's, the cubic forces are 13% of the harmonic ones. The strongest bonds set that figure, which says little of a loosely held atom. Over all the modes, most of which carry little heat, the phonons' widths are on average 8.3% of their frequencies, and would be 3.4% without four-phonon scattering. Four-phonon collisions make 29% of the scattering of those that carry the heat.", "Half of the heat is carried by phonons below 46 cm⁻¹, and nine tenths below 497, in a spectrum that reaches 1445 and whose widest gap runs from 969 to 1097. Half is carried by free paths of over 2.6 nm, in modes that hold 1.1% of the heat capacity. Half is carried by phonons that are faster than 2.1 km/s, and half by those that live longer than 1.3 ps. These medians follow whichever modes still carry the heat, so more scattering can raise them.", "By frequency, in steps of 100 cm⁻¹ from zero, the shares of the heat are 77, 7, 2, 1, 4 and 7%, with 3% above 600. By branch, counted from the lowest at each wavevector, the first 6 carry 16, 22, 18, 5, 4 and 4%, and the other 102 together 31%.", "These are the 8 modes with the largest shares of the heat on this mesh of 150 wavevectors, each with its number of equivalent wavevectors, its frequency, speed and lifetime, and their joint share: branch 3 at q = (1/5, 0, 0), ×2, 33 cm⁻¹, 4.7 km/s, 6.6 ps, 8.1%; branch 3 at q = (0, 1/3, 0), ×2, 36 cm⁻¹, 3.5 km/s, 3.9 ps, 3.9%; branch 2 at q = (0, 0, 1/5), ×2, 18 cm⁻¹, 2.9 km/s, 6.0 ps, 2.6%; branch 2 at q = (1/5, 0, 0), ×2, 22 cm⁻¹, 2.9 km/s, 4.9 ps, 2.3%; branch 2 at q = (1/5, 1/3, 0), ×4, 30 cm⁻¹, 2.7 km/s, 2.8 ps, 2.3%; branch 1 at q = (1/5, 0, 0), ×2, 16 cm⁻¹, 3.0 km/s, 4.2 ps, 2.1%; branch 2 at q = (0, 1/3, 1/5), ×4, 32 cm⁻¹, 2.7 km/s, 2.3 ps, 2.0%; branch 2 at q = (0, 1/3, 0), ×2, 30 cm⁻¹, 2.8 km/s, 3.2 ps, 1.9%. The modes nearest Γ also stand for the longer waves that the mesh misses, so their shares, and those of the lowest frequencies, depend on the mesh. The four-phonon rates are sampled at random, so the lifetime and share of a mode that is scattered mostly that way can be far off.", "It would be 29% higher without four-phonon scattering, the same with one isotope of each element, and the same by relaxation times, which treat every collision as resisting the flow. Tunnelling between modes gives 54% of it, or 0.38 W/(m K), which is left out of the shares of the heat above. Our own correction for the longest sound waves, which phono3py's mesh samples poorly, gives 7% of the conductivity. In grains of 100 nm, whose walls scatter every phonon, it is 0.69 W/(m K), or 96% as much. That includes 0.38 W/(m K) of tunnelling, which was calculated again with the walls' scattering added to the modes' widths. Of the heat in those grains, tunnelling aside, half is carried below 48 cm⁻¹ and nine tenths below 521, and the lowest three branches carry 53%. With tunnelling, the conductivity within such a grain is 0.82 W/(m K) along a, 0.64 along b and 0.59 along c. Tunnelling isn't calculated again for the mean values without four-phonon scattering and with one isotope of each element, but is held at 0.38 W/(m K).", "By the fitted force constants, the lowest optical mode at Γ is 44 cm⁻¹, with 71% of its kinetic energy on O (20% on O3 and 14% on O6) and 28% on S (16% on S2 and 11% on S1); and the lowest mode of the waves that double the cell, at q = (0, 0, 1/2), is 33 cm⁻¹, with 52% of its kinetic energy on O (10% on O5), 30% on S (15% on S1 and 15% on S2) and 18% on Sr. Under 40 cm⁻¹ the fit can be off by tens of cm⁻¹, and can hide a weak instability. A mode can be low because its atoms are heavy, so these shares needn't show which atom is held most loosely.", "At 300 K its phonons are strongly damped. Heat then also shifts their frequencies, which is left out, and can change the value by a third or more. The widths and the four-phonon share may be too high, and the conductivity too low, since the crystal has stiff bonds, with phonons up to 1445 cm⁻¹, and where such bonds swing, as in a molecular ion, this method can overstate four-phonon scattering.", "A separate calculation of its harmonic spectrum, by frozen waves, found no imaginary mode at its own wavevectors."]}, "run_times": {"this_property": ["Drawing of randomly displaced supercells: 6 s on 4 vCPUs (Intel Xeon).", "r²SCAN single point, 74 runs: from 9 s (108 atoms, 4 k-points) to 51 s (144 atoms, 4 k-points) on 16 vCPUs, summing to 26 min.", "r²SCAN DFPT permittivity and Born charges with their ground state (36 atoms, 18 k-points, further k-points of its own for the field's response): 23 s on 16 vCPUs (Intel Xeon).", "phono3py and FourPhonon, phonon Boltzmann transport with three-phonon scattering and randomly sampled four-phonon processes, after a fit of force constants to given forces (36 atoms, 150 three-phonon q-points): 13 min on 16 vCPUs (Intel Xeon).", "Together these used 11 vCPU-hours."]}}